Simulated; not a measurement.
{"formula": "MgInAlO4", "space_group": "P4_122", "property": "refractive index and optical absorption", "method": {"name": "r²SCAN by independent particles, moved to HSE06's gap, without excitons, local fields, phonons or spin–orbit coupling", "program": "dft", "known_error": "In our tests on 54 crystals with direct gaps over 1.2 eV, it missed the refractive index measured below the gap by 3% on average, while Abbe numbers were about a quarter too high, and absorption near the edge was often only half the measured."}, "notes": ["The remaining notes are on the crystal's structure and ground state.", "The gap in r²SCAN is typically 20 to 30% too narrow, by our tests."], "structure": {"cell": {"a": 6.054, "c": 8.42}, "sites": [["Mg", "4c", 0.2522, 0.2522, 0.375], ["In", "4a", 0, 0.2678, 0], ["Al", "4b", 0.5, 0.2685, 0], ["O", "8d", 0.0363, 0.2739, 0.7435], ["O", "8d", 0.2747, 0.4903, 0.9784]], "relaxed_in": "r²SCAN", "starting_structure": "a calculated one from the Open Quantum Materials Database"}, "values": {"refractive_index_at_long_wavelengths": 1.79, "electronic_permittivity": 3.2, "refractive_index_at_589_nm": 1.81, "birefringence_at_long_wavelengths": 0.0, "birefringence_at_589_nm": 0.0, "abbe_number": 46, "onset_of_direct_absorption_at_1_per_μm_eV": 5.16, "onset_above_band_gap_eV": 0.7, "onset_of_direct_absorption_at_10_per_μm_eV": 5.54, "direct_absorption_at_589_nm_per_μm": 0, "efficiency_of_an_ideal_solar_cell_0.5_μm_thick_by_direct_absorption_percent": 0.0}, "ground_state": {"method": "r²SCAN", "program": "dft", "energy_above_hull_meV_per_atom": 51, "magnetic_order": "none"}, "notes_on_the_results": {"notes": ["Every transition is moved up by 0.96 eV, which makes the least direct gap 4.46 eV, as in HSE06. That is also its band gap.", "The transition across r²SCAN's least direct gap, at Γ, is weak: its Kane energy 2|p|²/m is 0.02 eV, as a mean over polarisations (0.00 across c and 0.07 along c). The first transition at that point whose mean Kane energy is 1 eV or more lies 0.71 eV higher.", "Direct absorption that is under 1 per μm, but can still matter in a thick piece, begins at the least direct gap of 4.46 eV.", "The polarisations' onsets lie close together: their spread, from where one reaches 1 per μm to where all do, is 0.01 eV.", "Up to 11 eV, the mean ε₂, smoothed by 0.1 eV, has a peak of 3.2 at 10.2 eV.", "The onsets share the error of HSE06's gap. In our tests on crystals other than halides to which it gave 4 to 6 eV, HSE06 missed 14 measured band gaps by 0.4 eV on average, nearly always too narrow, and 28 edges of absorption by as much, either way."]}, "run_times": {"this_property": ["HSE06 single point with band energies (28 atoms, 3×3×3 k-mesh, bands at 6 k-points): 29 s on 16 vCPUs (AMD EPYC).", "r²SCAN single point with independent-particle optics (28 atoms, 64 k-points, 173 bands, k·p interpolation between the k-points): 83 s on 4 vCPUs (AMD EPYC).", "r²SCAN single point with independent-particle optics (28 atoms, 64 k-points, 1 k-point for the optics, 45 empty bands): 33 s on 4 vCPUs (AMD EPYC).", "Together these used 15 vCPU-minutes."]}}